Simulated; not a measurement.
{"title": "Al dissolved in Au", "series": ["Al in elemental metals, on the host's site", "Guests in Au, on the host's site"], "method": "Plane-wave PAW DFT in our DFT code, in a neutral periodic cell of the ideal crystal, of fixed size, at 0 K, with no zero-point energy or spin–orbit coupling. The learned potential PET-MAD-S 1.6 proposed starting structures, and gives none of the values. r²SCAN relaxed them with quicker settings: a 2×2×2 k-mesh, a smearing of 0.2 eV, coarser grids, larger cores for a host's late metals, and plane waves that fade out around 390 eV. r²SCAN's energies are single points at those structures, on a 6×6×6 mesh (interpolated from a coarser one) with that cutoff at 450 eV and a search for lower electronic and magnetic states, and are extrapolated from a smearing of 0.1 eV to none. PBEsol, RPBE and optB86b-vdW gave single points on the coarse mesh, with spin only where r²SCAN has moments and with those structures stretched to each one's own lattice, and take r²SCAN's correction for the mesh.", "definitions": "A solution energy is that of putting one guest atom in the crystal, and is positive where that costs energy. The guest comes from face-centred cubic Al. A removed host atom joins the host. A relaxation volume is by how much the defect would swell a free crystal, from the cell's pressure. The strain energy is roughly what that swelling would take off the solution energy, and hasn't been taken off. A route's highest saddle includes the making of any vacancy, and so is its activation energy in equilibrium, along its easiest direction. Routes and sites that aren't listed aren't compared, and may be lower.", "known_errors": "These solution energies haven't been checked against measurements. In metals, solutes' activation energies by vacancies were on average 6% off the measured ones, and their differences 74%. That misses our mark for the differences. In tests, a final mesh 1.6 times as dense moved 9 solution energies by 0.03 eV on average (0.9% of their size, and 0.06 eV at most). Cells of twice the size moved 15 solution energies by 0.05 eV on average (1.4% of their size, and 0.19 eV at most). VASP in our DFT code's place moved 9 solution energies by 0.01 eV on average (0.3% of their size, and 0.03 eV at most).", "host": {"name": "Au", "structure": "face-centred cubic", "space_group": "Fm-3m (225)", "r²SCAN lattice constants, Å": [4.125, 4.125, 4.125], "r²SCAN bulk modulus, GPa": 154, "supercell": "108 sites, at least 12.37 Å from their images"}, "sites": {"on the Au site": {"solution energy, eV": {"r²SCAN": -0.77, "PBEsol": -1.14, "RPBE": -0.75, "optB86b-vdW": -0.91}, "agreement": "r²SCAN, PBEsol, RPBE and optB86b-vdW put it from -1.14 to -0.75 eV, a spread of 51% of r²SCAN's value.", "in r²SCAN": {"guest's nearest atoms' distances, Å": {"Au": [2.86, 2.86, 2.86, 2.86, 2.86, 2.86, 2.86, 2.86, 2.86, 2.86, 2.86, 2.86]}, "guest's Bader charge, e": 1.81, "guest's Bader volume, Å³": 7.6, "guest's moment, μB": 0.0, "relaxation volume, Å³": -2.7, "those distances in the perfect crystal, Å": {"Au": [2.92, 2.92, 2.92, 2.92, 2.92, 2.92, 2.92, 2.92, 2.92, 2.92, 2.92, 2.92]}, "guest's distance from the site, Å": 0.0, "largest move of a host atom, Å": 0.06, "strain energy of the fixed cell, eV": 0.0, "atoms around the guest (x y z from it, Å)": "Au 2.02 0.00 2.02; Au 2.02 2.02 0.00; Au 2.02 0.00 -2.02; Au 2.02 -2.02 0.00; Au 0.00 2.02 2.02; Au -2.02 2.02 0.00; Au 0.00 2.02 -2.02; Au -2.02 0.00 -2.02; Au -2.02 0.00 2.02; Au -2.02 -2.02 0.00; Au 0.00 -2.02 2.02; Au 0.00 -2.02 -2.02"}}}, "compared": {"each route's highest saddle over the guest on its lowest site, eV": {"by vacancies": {"r²SCAN": 0.7, "PBEsol": 1.1, "RPBE": 0.58, "optB86b-vdW": 0.91}}}, "run_times": ["r²SCAN relaxation of the perfect supercell, in our DFT code (108 atoms): 112 s on 16 vCPUs (AMD EPYC).", "r²SCAN single points at the full cutoff, on the fine mesh with a search for lower electronic states, and on the coarse mesh, in our DFT code, 2 runs (108 atoms): 39 s each on one H100.", "single points in PBEsol, RPBE, optB86b-vdW, in our DFT code, 2 runs (108 atoms): 15 to 16 s each on one H100.", "relaxations of a reference crystal or molecule in each functional, in our DFT code, 4 runs (1 atoms): 5 to 14 s each on 8 vCPUs (AMD EPYC, Intel Xeon).", "a search for single sites' forms with the learned potential PET-MAD-S 1.6, which only proposes structures (108 atoms): 132 s on 4 vCPUs (Intel Xeon).", "r²SCAN relaxations of one site, in our DFT code (108 atoms): 106 s on 8 vCPUs (AMD EPYC)."]}